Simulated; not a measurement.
{"formula": "Y2RhGeSi", "space_group": "C2/m", "property": "optical response and colour of a metal", "method": {"name": "r²SCAN", "program": "dft", "known_error": "In our tests on 21 metals, its reflectance near 633 nm missed the measured one by 4 percentage points in the median, but by 19 to 28 in copper, TiN and AuAl₂, and in an earlier test by 38 in VN."}, "notes": ["The spectrum is that of independent particles, without local fields or spin–orbit coupling. The free electrons' damping isn't calculated, but taken as 0.1 eV. The transitions between bands are smeared by 0.1 eV, and their lifetimes, which would smooth peaks and dips, are left out.", "A reflectance is a flat surface's at normal incidence, and the colour is that of its mirror reflection in daylight. They and ε are means over polarisations. The film is free-standing and has that mean ε, and the sunlight is AM1.5G. The sphere is far smaller than the wavelength, and a value for a range is a mean over photon energy.", "The lowest plasmon is taken as the first energy at which ε₁ rises through zero with an ε₂ under 2, or under 5 if that zero is sharp. The strongest peak of energy loss can lie far higher. Over 8 eV ε₁ often grazes zero, so the plasmon can be many eV wide, and another zero could have counted. Its energy hasn't been tested against measurement."], "values": {"unscreened_plasma_energy_of_free_electrons_eV": 2.82, "least_unscreened_plasma_energy_over_polarisations_eV": 2.38, "polarisation_of_plasmon_and_onset": "in the direction in which the crystal conducts best", "lowest_plasmon_eV": 15.65, "interband_onset_eV": null, "reflectance_percent": {"450 nm": 44, "550 nm": 42, "633 nm": 48, "650 nm": 48}, "permittivity_at_633_nm": {"ε1": 2.2, "ε2": 16}, "interband_ε2": {"0.5 eV": 40, "0.75 eV": 33, "1 eV": 27, "1.25 eV": 21, "1.5 eV": 18, "2 eV": 15, "3 eV": 11, "5 eV": 8.9}, "colour_CIELAB": {"L*": 72, "a*": 2, "b*": 0, "C*": 2}, "sunlight_absorbed_by_an_opaque_piece_percent": 51, "daylight_through_a_10_nm_film_percent": 32, "width_of_hyperbolic_range_eV": 0.0, "absorption_of_a_small_sphere_in_water_um2_per_um3": {"400 to 700 nm": 16, "700 to 1350 nm": 6.5}, "mean_interband_ε2_from_800_to_2500_nm": 27}, "structure": {"cell": {"a": 10.436, "b": 4.292, "c": 10.202, "beta": 117.36}, "sites": [["Y", "4i", 0.0097, 0, 0.3288], ["Y", "4i", 0.1893, 0, 0.1112], ["Rh", "4i", 0.2758, 0, 0.6623], ["Ge", "4i", 0.3539, 0, 0.4415], ["Si", "4i", 0.489, 0, 0.1146]], "relaxed_in": "r²SCAN", "starting_structure": "a calculated one from the Open Quantum Materials Database"}, "ground_state": {"method": "r²SCAN", "program": "dft", "energy_above_hull_meV_per_atom": 89, "magnetic_order": "none"}, "notes_on_the_results": {"notes": ["The free electrons' plasma energy is 2.82 eV (3.4 along b, 2.6 at 15° from a and 2.4 at 43° from c). The plasmon is given for light polarised in the direction in which the crystal conducts best. That polarisation's ε₁ first rises through zero at 0.67 eV, but with an ε₂ of 29 that is too damped to count as a plasmon. The lowest zero that is sharp, or has little loss, is the plasmon at 15.65 eV.", "For light polarised in the direction in which the crystal conducts best, the ε₂ of the transitions between bands is already over 1 at 0.3 eV, the lowest energy that is looked at, so no onset is given. A clear window, in which it stays under 1 just above the plasmon, is looked for only where the plasmon lies under 5 eV.", "At 633 nm, depending on the polarisation, the reflectance runs from 45 to 53%, a contrast of 8 points.", "The absorption of a small sphere of it in water has no strong, clear peak between 0.5 and 5 eV, but rises to 51 μm² per μm³ by 5 eV. The sphere's plasmon needs ε₁ near −3.5 and a small ε₂.", "From 4.67 eV to 5.98 eV, ε₁ is negative for one polarisation and positive for another, and that is the widest of several such stretches. But to count as hyperbolic it has to be larger in size than ε₂ in both, and no such range is 0.05 eV wide. Within that stretch it comes nearest at 5.55 eV, where ε is −0.98 + 8.2i at 47° from c and 0.90 + 7.6i at 20° from a."]}, "run_times": {"this_property": ["r²SCAN single point with independent-particle optics (10 atoms, 300 k-points, 147 bands, k·p interpolation between the k-points): 31 s on 16 vCPUs (AMD EPYC)."]}}